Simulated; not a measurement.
{"formula": "CsTlWS4", "space_group": "P2_1/m", "property": "Bader charges", "method": {"name": "r²SCAN+rVV10, with Bader's analysis of the density", "program": "our DFT code", "known_error": "In our tests on over 100 crystals, our DFT code's and VASP's mean charges of an element differed by 0.01 e in the median, and by about 0.3 e at most, in perchlorates, where our DFT code's match a calculation with all the electrons."}, "notes": ["Sites are numbered by element in the order of the structure's list, and are given only where an element's atoms differ by 0.05 e or more.", "A Bader charge is not an oxidation state: in a salt it's usually smaller, and in an alloy it also counts how the atoms share the space.", "Our own script averages the atoms' charges, and gives any maximum of the density on a bond between two like atoms of a non-metal or metalloid to those atoms.", "The values leave out spin–orbit coupling.", "The remaining notes are on the crystal's structure and ground state.", "The gap in r²SCAN+rVV10 is typically 20 to 30% too narrow, by our tests."], "caution": "The crystal's structure or ground state is in some doubt; see the notes after the results.", "values": {"mean_charges_e": {"Cs": 0.84, "Tl": 0.68, "W": 1.82, "S": -0.83}, "charges_of_unlike_sites_e": {"S1": -0.87, "S2": -0.83, "S3": -0.81}, "mean_basin_volumes_Å3": {"Cs": 36.3, "Tl": 30.6, "W": 15.0, "S": 32.4}}, "structure": {"cell": {"a": 6.467, "b": 6.989, "c": 10.123, "beta": 112.26}, "sites": [["Cs", "2e", 0.0974, 0.25, 0.385], ["Tl", "2e", 0.2934, 0.25, 1.005], ["W", "2e", 0.6671, 0.25, 0.7729], ["S", "2e", 0.818, 0.25, 0.0095], ["S", "2e", 0.9413, 0.25, 0.6955], ["S", "4f", 0.5375, 0.4946, 0.3027]], "relaxed_in": "r²SCAN+rVV10", "starting_structure": "a calculated one from the Alexandria database"}, "ground_state": {"method": "r²SCAN+rVV10", "program": "our DFT code", "energy_above_hull_meV_per_atom": 0, "magnetic_order": "none"}, "notes_on_the_results": {"notes": ["The remaining notes are on the crystal's structure and ground state.", "The crystal's relaxation moved far from the starting structure."]}, "run_times": {"this_property": ["Our DFT code, r²SCAN+rVV10 single point with Bader charges (14 atoms, 90 k-points): 25 s on 16 vCPUs (Intel Xeon)."]}}